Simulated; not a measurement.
{"material": "amorphous Sn₆₅In₂₀W₁₅ oxide", "nominal_atomic_percent": {"In": 6.56, "O": 67.21, "Sn": 21.31, "W": 4.92}, "how_its_cells_were_made": "The learned potential PET-MAD-S 1.6 cooled 6 melts of about 99 atoms (starting temperature 3400 to 3800 K) at 74 to 84 K/ps, with its pressure corrected to DFT's, to 45% of their starting temperature, and then to 300 K in a few ps. VASP, in r²SCAN+rVV10 without spin, then relaxed each glass's atoms and volume at 0 K. Springs kept the hot anions from pairing. So fast a quench leaves more disorder than a real glass has, and the composition may really crystallise or unmix.", "cell": "Number 3 of 6. One cell's values scatter about the glass's.", "atoms_in_the_cell": {"In": 8, "O": 69, "Sn": 21, "W": 5}, "structure": {"method": "A learned potential's quench, last relaxed in r²SCAN+rVV10 by our DFT code.", "cubic_cell_side_angstrom": 11.146, "positions_angstrom": {"In": [[1.56, 7.21, 9.02], [7.85, 10.13, 7.37], [5.27, 7.11, 8.11], [3.51, 10.77, 2.17], [3.1, 3.18, 2.19], [5.17, 4.07, 10.74], [8.84, 5.16, 3.78], [8.82, 9.8, 0.83]], "O": [[0.77, 8.18, 7.1], [10.51, 0.38, 2.9], [10.77, 3.34, 7.19], [5.99, 8.85, 7.21], [5.13, 2.37, 9.41], [5.15, 10.21, 3.38], [1.35, 11.05, 7.86], [9.82, 10.78, 8.45], [5.06, 0.13, 6.07], [10.34, 10.83, 11.0], [1.44, 5.03, 8.62], [1.84, 2.98, 4.68], [7.27, 6.28, 8.65], [10.08, 8.78, 4.75], [5.45, 2.89, 6.83], [1.04, 7.02, 1.05], [6.75, 0.02, 8.99], [3.22, 1.82, 6.41], [8.0, 3.44, 7.99], [8.99, 7.93, 11.07], [3.92, 1.47, 3.16], [6.82, 10.38, 0.6], [10.22, 3.73, 9.89], [7.46, 3.6, 10.72], [1.25, 0.87, 10.38], [9.89, 2.12, 0.67], [6.75, 5.2, 3.43], [3.14, 3.21, 0.06], [8.1, 10.01, 2.8], [5.43, 8.41, 9.85], [1.55, 10.38, 1.79], [3.09, 6.91, 10.44], [8.55, 6.67, 5.42], [7.48, 9.82, 5.3], [2.13, 4.92, 2.86], [1.54, 10.99, 4.58], [6.07, 7.75, 4.33], [10.37, 0.97, 5.64], [4.59, 4.87, 8.76], [9.63, 5.33, 0.57], [3.2, 7.22, 7.67], [10.33, 3.38, 4.36], [9.63, 5.68, 7.48], [3.41, 9.31, 5.9], [5.82, 5.78, 6.43], [1.59, 8.2, 3.94], [4.31, 9.23, 0.71], [8.07, 3.94, 5.42], [4.99, 4.07, 1.63], [10.75, 6.42, 9.47], [8.5, 7.06, 2.61], [4.09, 6.97, 1.94], [1.23, 2.15, 2.22], [10.74, 5.85, 3.23], [10.41, 8.93, 2.0], [3.11, 4.58, 6.45], [5.74, 6.16, 11.08], [4.24, 0.56, 0.34], [9.07, 8.37, 7.69], [6.72, 1.79, 1.5], [3.44, 6.62, 4.53], [6.56, 1.67, 4.12], [4.77, 3.78, 4.24], [3.82, 11.04, 8.94], [2.55, 2.74, 8.6], [0.73, 6.08, 5.72], [8.38, 3.72, 2.22], [0.73, 9.05, 9.66], [7.86, 1.08, 6.84]], "Sn": [[2.24, 6.86, 2.6], [4.7, 1.88, 5.01], [7.65, 5.17, 6.95], [6.64, 0.17, 2.56], [0.51, 1.56, 4.23], [2.31, 7.57, 5.89], [10.27, 7.43, 6.24], [6.37, 3.29, 2.81], [0.8, 4.6, 4.36], [5.25, 5.82, 4.51], [5.45, 9.42, 5.34], [5.37, 10.41, 10.34], [3.19, 1.56, 10.11], [6.69, 1.92, 8.22], [10.25, 7.0, 1.54], [0.31, 0.8, 1.13], [9.22, 2.44, 6.12], [8.93, 7.18, 9.28], [0.33, 9.77, 3.49], [8.12, 8.38, 4.05], [3.17, 11.04, 6.98]], "W": [[3.83, 3.58, 7.64], [8.98, 3.65, 0.48], [4.51, 7.43, 0.19], [0.23, 10.69, 9.26], [10.89, 4.58, 8.5]]}}, "density": {"method": "The volume that VASP's r²SCAN+rVV10 gave after the learned potential's quench.", "known_error": "It was 4% from the measured density (root mean square) in 45 oxide glasses and dense films.", "g_per_cm3": 6.52}, "thermal_conductivity": {"method": "Calculated by the harmonic theory of Allen and Feldman, in r²SCAN+rVV10 without spin, by our plane-wave PAW DFT code. That relaxed the cell's atoms again at its volume, to 0.003 eV/Å, and found its force constants by perturbation theory, at 500 eV and Γ. They were interpolated to 4×4×4 wavevectors, with the long-ranged forces of the Born charges. A mode's diffusivity sums its couplings to the others by the heat flux, and we gave that sum's delta function a Gaussian's standard deviation of 1 meV, which is four spacings of the lower half of the modes. The modes have Bose–Einstein statistics, and the structure is frozen at every temperature. Anharmonicity, the long free paths of sound waves, any electrons' heat and a film's interfaces are left out.", "known_error": "It usually reads low, and it failed its check on films. For about 55 bulk oxide glasses at room temperature, it gave a median 0.8 of the measured value, and 0.65 to 1.1 for eight in ten. About a quarter of those were measured as diffusivities, which we multiplied by our own heat capacities. For 19 oxide and nitride films the median was 0.8 too, but that range was 0.5 to 1.6, and it predicted the changes between one laboratory's films no better than assuming none. In–Zn and In–Ga–Zn oxides read 0.45 to 0.75, and no oxide of Hf or Zr could be checked. Other temperatures are nearly unchecked, and the cold values can be much lower still, as Si₃N₄'s was at 100 K.", "at_300_k_w_per_m_k": 0.649, "along_x_y_and_z_at_300_k_w_per_m_k": [0.636, 0.674, 0.637], "by_temperature_w_per_m_k": {"100 K": 0.37, "150 K": 0.481, "200 K": 0.557, "250 K": 0.611, "300 K": 0.649, "400 K": 0.697, "500 K": 0.723, "600 K": 0.74}}, "dielectric_response": {"method": "Perturbation theory in r²SCAN+rVV10 by our DFT code, on a shifted 2×2×2 mesh, with the ions' part from the harmonic modes at Γ. One soft mode can dominate that part in a cell.", "known_error": "These weren't themselves checked against measurements. In 356 oxide cells both constants were a median 2% above those of a method in VASP, whose static constant erred by about 25% against measured oxides. That one was 1.6 to 1.8 times too high for five of nine films with much La or Zr, and only 0.4 to 0.6 of the four highest measured constants, those of Nb₂O₅, SrTa₂O₆, LaLuO₃ and a bismuth borate.", "electronic_dielectric_constant": 4.13, "static_dielectric_constant": 13.0, "mean_born_charges_e": {"In": 3.55, "O": -2.02, "Sn": 4.04, "W": 5.21}}, "run_times": ["r²SCAN+rVV10 relaxation, perturbation theory with a field and Allen–Feldman sums in our DFT code (103 atoms): 759 s on 16 vCPUs (AMD EPYC)."]}